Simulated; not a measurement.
{"formula": "GaPO4·H2O", "space_group": "C2/c", "property": "relaxed structure and formation energy", "method": {"name": "r²SCAN", "program": "dft", "known_error": "On oxides and halides in our tests, it missed measured formation enthalpies by 0.07 eV per atom and volumes by 1% on average. Its competing phases and elements may have used any of our builds. Put on one zero, their energies agreed within 0.13 meV per atom in nine of ten, but about one magnetic run in fifty ended in another state."}, "notes": ["A learned potential took the relaxation's first steps, and DFT finished it. No distortion of lower symmetry was looked for, except any that an order of spins or orbitals brings, so the crystal may be unstable against one.", "The hull is built from a list of measured and predicted phases of these elements, in the same method. Most of those were relaxed by a learned potential and then loosely by DFT, which in a few left the potential's cell as it was.", "The formation energy leaves out zero-point energy, which matters with so much hydrogen.", "A label such as O1 counts that element's sites, in the structure's order.", "Our list of phases has no other structure of this formula, so none was compared.", "The gap in r²SCAN is typically 20 to 30% too narrow, by our tests."], "values": {"formation_energy_eV_per_atom": -1.905, "energy_above_hull_meV_per_atom": 0, "cohesive_energy_eV_per_atom": 4.69, "band_gap_eV": 5.15, "gap_is_direct": true, "least_direct_gap_eV": 5.15, "density_g_per_cm3": 3.63, "volume_Å3_per_atom": 9.28, "magnetic_order": "none", "dimensions_of_bonding": 3, "is_polar": false, "nearest_neighbours_Å": {"H–O": 1.01, "P–O": 1.52, "Ga–O": 1.89}, "neighbours": {"Ga": "6 O (2 at 1.89, 2 at 1.94 and 2 at 2.13 Å)", "H": "1 O at 1.01 Å, facing 1 O at 1.61 Å (O–H···O 163°)", "P": "4 O (2 at 1.52 and 2 at 1.55 Å)", "O1": "2 H at 1.01 Å (109° apart) and 2 Ga at 2.13 Å (Ga–O–Ga 123°)", "O2": "1 P at 1.52 Å and 1 Ga at 1.89 Å (P–O–Ga 138°)", "O3": "1 P at 1.55 Å and 1 Ga at 1.94 Å (P–O–Ga 129°)"}, "shortest_distances_of_other_pairs_Å": {"Ga–Ga": 3.75}, "lowest_mixture_of_other_formulas": [{"formula": "GaPO4·2H2O", "space_group": "Pbca", "share_of_atoms": 0.667, "formation_energy_eV_per_atom": -1.695}, {"formula": "GaPO4", "space_group": "P3_121", "share_of_atoms": 0.333, "formation_energy_eV_per_atom": -2.312, "structure_is_from": "the Materials Project"}], "energy_above_that_mixture_meV_per_atom": -4}, "structure": {"cell": {"a": 6.618, "b": 7.661, "c": 7.25, "beta": 114.6}, "sites": [["Ga", "4c", 0.25, 0.25, 0], ["H", "8f", 0.0915, 0.0412, 0.7003], ["P", "4e", 0, 0.4187, 0.25], ["O", "4e", 0, 0.8819, 0.25], ["O", "8f", 0.0271, 0.306, 0.0887], ["O", "8f", 0.2095, 0.4647, 0.8479]], "relaxed_in": "r²SCAN", "before_relaxation": {"source": "a guess, made by putting other elements into another crystal's structure, and relaxing or resizing it with learned potentials", "space_group": "C2/c", "cell": {"a": 6.608, "b": 7.672, "c": 7.256, "beta": 114.26}, "sites": [["Ga", "4c", 0.25, 0.25, 0], ["H", "8f", 0.0926, 0.0415, 0.7009], ["P", "4e", 0, 0.4195, 0.25], ["O", "4e", 0, 0.8817, 0.25], ["O", "8f", 0.0268, 0.3066, 0.0885], ["O", "8f", 0.2095, 0.4645, 0.8469]]}}, "notes_on_the_results": {"notes": ["Through its 6 O, Ga shares corners with 2 Ga (Ga–O–Ga 123°) and 4 P. Through its 4 O, P shares corners with 4 Ga.", "The formation energy is relative to α-Ga, H₂ molecules, black P (measured enthalpies usually start from red P or else from white P, which lies higher) and O₂ molecules.", "The relaxed crystal is itself among the listed phases, one built by analogy with a form of MnH₂PO₅.", "No moments survive from a start with parallel spins.", "The band gap is direct, at Γ."]}, "run_times": {"relaxation_and_ground_state": ["The learned potential PET-MAD, first guess at the structure, which DFT may not use (18 atoms): 15 s on 4 vCPUs (Intel Xeon).", "r²SCAN single point (18 atoms, 63 k-points, spin-polarised): 14 s on 4 vCPUs (Intel Xeon).", "r²SCAN single point (18 atoms, 240 k-points): 8 s on 16 vCPUs (Intel Xeon).", "r²SCAN relaxation (18 atoms, 63 k-points, 5 steps): 8 s on 16 vCPUs (Intel Xeon).", "r²SCAN single point with band energies (18 atoms, 63 k-points, bands at 135 k-points): 13 s on 16 vCPUs (Intel Xeon).", "r²SCAN single point with band energies (18 atoms, 63 k-points, bands at 5 k-points): 5 s on 4 vCPUs (AMD EPYC).", "Together these used 10 vCPU-minutes."]}}